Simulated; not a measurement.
{"formula": "SrCa(SO4)2", "space_group": "P-3m1", "property": "relaxed structure and formation energy", "method": {"name": "r²SCAN", "program": "dft", "known_error": "On oxides and halides in our tests, it missed measured formation enthalpies by 0.07 eV per atom and volumes by 1% on average. Its competing phases and elements may have used any of our builds. Put on one zero, their energies agreed within 0.13 meV per atom in nine of ten, but about one magnetic run in fifty ended in another state."}, "notes": ["A learned potential took the relaxation's first steps, and DFT finished it. No distortion of lower symmetry was looked for, except any that an order of spins or orbitals brings, so the crystal may be unstable against one.", "The hull is built from a list of measured and predicted phases of these elements, in the same method. Most of those were relaxed by a learned potential and then loosely by DFT, which in a few left the potential's cell as it was.", "A label such as O1 counts that element's sites, in the structure's order.", "Our list of phases has no other structure of this formula, so none was compared.", "The gap in r²SCAN is typically 20 to 30% too narrow, by our tests."], "values": {"formation_energy_eV_per_atom": -2.36, "energy_above_hull_meV_per_atom": 48, "cohesive_energy_eV_per_atom": 5.07, "band_gap_eV": 5.95, "gap_is_direct": true, "least_direct_gap_eV": 5.95, "density_g_per_cm3": 2.99, "volume_Å3_per_atom": 14.82, "magnetic_order": "none", "dimensions_of_bonding": 3, "is_polar": false, "nearest_neighbours_Å": {"S–O": 1.47, "Ca–O": 2.31, "Sr–O": 2.65}, "neighbours": {"Sr": "12 O (6 at 2.65 and 6 at 3.05 Å)", "Ca": "6 O at 2.31 Å [CaO₆ octahedron, angles 77 to 103°]", "S": "4 O (1 at 1.47 and 3 at 1.48 Å)", "O1": "1 S at 1.47 Å and 3 Sr at 3.05 Å", "O2": "1 S at 1.48 Å, 1 Ca at 2.31 Å and 1 Sr at 2.65 Å"}, "shortest_distances_of_other_pairs_Å": {"Sr–Ca": 3.69}, "lowest_mixture_of_other_formulas": [{"formula": "CaSO4", "space_group": "Cmcm", "share_of_atoms": 0.5, "formation_energy_eV_per_atom": -2.392, "structure_is_from": "the Materials Project"}, {"formula": "SrSO4", "space_group": "P2_1/c", "share_of_atoms": 0.5, "formation_energy_eV_per_atom": -2.424, "structure_is_by_analogy": true}], "energy_above_that_mixture_meV_per_atom": 48}, "structure": {"cell": {"a": 5.276, "c": 7.378}, "sites": [["Sr", "1a", 0, 0, 0], ["Ca", "1b", 0, 0, 0.5], ["S", "2d", "1/3", "2/3", 0.2139], ["O", "2d", "1/3", "2/3", 0.0147], ["O", "6i", 0.1807, 0.8193, 0.2812]], "relaxed_in": "r²SCAN", "before_relaxation": {"source": "a calculated one from the Alexandria database", "space_group": "P-3m1", "cell": {"a": 5.323, "c": 7.493}, "sites": [["Sr", "1a", 0, 0, 0], ["Ca", "1b", 0, 0, 0.5], ["S", "2d", "1/3", "2/3", 0.2161], ["O", "2d", "1/3", "2/3", 0.0191], ["O", "6i", 0.1809, 0.8191, 0.2831]]}}, "notes_on_the_results": {"notes": ["Through its 12 O, Sr shares faces with 2 Ca, and edges with 6 Sr and 6 S. Through its 6 O, Ca shares faces with 2 Sr, and corners with 6 S. Through its 4 O, S shares edges with 3 Sr, and corners with 3 Ca.", "The formation energy is relative to fcc Sr (ferromagnetic in r²SCAN, unlike the real metal; the moments lower that metal by about 8 meV per Sr atom), fcc Ca, orthorhombic S₈ and O₂ molecules.", "The SrSO₄ in the mixture lies 2 meV per atom below a measured form, which is in space group Pnma (COD 9004483).", "No moments survive from a start with parallel spins.", "The band gap is direct, at Γ."]}, "run_times": {"relaxation_and_ground_state": ["The learned potential PET-MAD, first guess at the structure, which DFT may not use (12 atoms): 13 s on 4 vCPUs (AMD EPYC).", "r²SCAN single point, 2 runs (12 atoms): 10 s (75 k-points, spin-polarised) and 10 s (240 k-points) on 4 vCPUs (AMD EPYC).", "r²SCAN relaxation (12 atoms, 75 k-points, 6 steps): 11 s on 4 vCPUs (AMD EPYC).", "r²SCAN single point with band energies, 2 runs (12 atoms, 75 k-points): 7 s (bands at 4 k-points) and 12 s (bands at 60 k-points) on 4 vCPUs (AMD EPYC).", "Together these used 4.2 vCPU-minutes."]}}